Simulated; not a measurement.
{"formula": "Mg3PtBi", "space_group": "P2_1/m", "property": "Bader charges", "method": {"name": "r²SCAN, with Bader's analysis of the density", "program": "our DFT code", "known_error": "In our tests on over 100 crystals, our DFT code's and VASP's mean charges of an element differed by 0.01 e in the median, and by about 0.3 e at most, in perchlorates, where our DFT code's match a calculation with all the electrons."}, "notes": ["Sites are numbered by element in the order of the structure's list, and are given only where an element's atoms differ by 0.05 e or more.", "A Bader charge is not an oxidation state: in a salt it's usually smaller, and in an alloy it also counts how the atoms share the space.", "Our own script averages the atoms' charges, and gives any maximum of the density on a bond between two like atoms of a non-metal or metalloid to those atoms.", "Electrons between the atoms, as in an electride, count as an atom's unless the density has a maximum there.", "The values leave out spin–orbit coupling."], "caution": "The crystal's structure or ground state is in some doubt; see the notes after the results.", "structure": {"cell": {"a": 7.239, "b": 4.347, "c": 7.604, "beta": 108.77}, "sites": [["Mg", "2e", 0.0342, 0.25, 0.2358], ["Mg", "2e", 0.3125, 0.25, 0.9413], ["Mg", "2e", 0.6926, 0.25, 0.396], ["Pt", "2e", 0.075, 0.25, 0.6119], ["Bi", "2e", 0.6602, 0.25, 0.7886]], "relaxed_in": "r²SCAN", "starting_structure": "a calculated one from the Alexandria database"}, "values": {"mean_charges_e": {"Mg": 1.53, "Pt": -2.47, "Bi": -2.13}, "charges_of_unlike_sites_e": {"Mg1": 1.55, "Mg2": 1.49, "Mg3": 1.56}, "mean_basin_volumes_Å3": {"Mg": 7.6, "Pt": 36.9, "Bi": 53.7}}, "ground_state": {"method": "r²SCAN", "program": "our DFT code", "energy_above_hull_meV_per_atom": 91, "magnetic_order": "none"}, "notes_on_the_results": {"notes": ["The remaining notes are on the crystal's structure and ground state.", "The crystal's relaxation moved far from the starting structure."]}, "run_times": {"this_property": ["Our DFT code, r²SCAN single point with Bader charges (10 atoms, 384 k-points): 13 s on 16 vCPUs (AMD EPYC)."]}}